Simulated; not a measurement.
{"formula": "Tb2O(SeO3)2", "space_group": "P4_2/ncm", "property": "phonon spectrum", "method": {"name": "harmonic phonons by finite displacements in r²SCAN", "program": "Our DFT code for the forces and phonopy 4.13 for the interpolation, with our own scripts for the force constants and sums", "known_error": "In our tests of r²SCAN on insulators without moments, the highest optical frequency at Γ, without any longitudinal shift, was typically 1.3% from the measured one (91 crystals) and the entropy at 298 K 1.2% (62), with nine in ten within about 6 and 4%, but one soft polar mode was 30% too low."}, "notes": ["The force constants are from frozen waves at 6 distinct wavevectors, on a superlattice that is at least 10 Å across.", "The LO–TO splitting is from Born charges and ε∞ found by perturbation theory in our DFT code with r²SCAN.", "The sums over the modes are given whether or not the crystal survives to each temperature, and leave out anharmonicity and thermal expansion.", "The sums also lack the part of the 4f electrons that are held in the core.", "An instability between the calculated wavevectors could be missed, as could a weak one to a uniform strain.", "The Debye temperature is that of a Debye spectrum with the same mean frequency, and can lie far from the usual one, which rests on the sound waves.", "The dispersion's lines are in the reciprocal axes of the conventional cell, and run from Γ up to the wave that doubles the primitive cell. A point with * is interpolated, which is least sure for the lowest branches, and can make a real mode imaginary. At ζ = 0 the longitudinal modes have their shift for that direction. Only the lowest and the highest modes are listed, and … stands for the rest.", "Our tests of these vibrations against measurement had no crystal with a partly filled 4f shell in the core.", "The remaining notes are on the crystal's structure and ground state.", "Tb is calculated as trivalent, with its 4f electrons held in the core, so their moment and levels are left out. Its PAW file is pslibrary's, regenerated with an added f projector that was set by agreement with VASP.", "Tb's filled 4f level can really lie above the anions' bands, and narrow the gap greatly.", "The gap in r²SCAN is usually too narrow, unless a real 4f level lies inside it."], "structure": {"origin_choice": 2, "cell": {"a": 10.602, "c": 5.218}, "sites": [["Tb", "8g", 0.1279, 0.8721, 0.5], ["Se", "8i", 0.128, 0.128, 0.0353], ["O", "4b", 0.75, 0.25, 0.75], ["O", "8i", 0.0648, 0.0648, 0.3079], ["O", "16j", 0.0024, 0.6794, 0.6269]], "relaxed_in": "r²SCAN", "starting_structure": "a measured one from the Crystallography Open Database"}, "values": {"has_imaginary_modes": false, "highest_frequency_cm-1": 828, "optical_frequencies_at_gamma_cm-1": [59, 75, 81, 81, 86, 86, 88, 88, 106, 110, 110, 114, 116, 116, 119, 122, 123, 123, 133, 134, 139, 139, 139, 139, 139, 139, 142, 143, 145, 147, 147, 150, 150, 155, 161, 163, 163, 164, 173, 173, 174, 178, 180, 184, 186, 186, 203, 203, 218, 222, 227, 230, 232, 237, 240, 240, 241, 242, 253, 273, 275, 275, 299, 299, 301, 308, 308, 318, 322, 349, 360, 367, 368, 368, 368, 370, 370, 380, 382, 382, 383, 383, 383, 418, 418, 433, 433, 434, 434, 435, 435, 443, 449, 450, 468, 468, 474, 476, 480, 493, 493, 506, 506, 621, 634, 674, 677, 681, 681, 684, 693, 694, 694, 694, 696, 719, 719, 724, 733, 733, 789, 789, 798, 798, 803, 803, 809, 822, 828], "frequencies_at_zone_boundary_cm-1": {"M": [39, 39, 50, 50, 73, 73, 83, 83, 91, 91, 93, 93, 99, 99, 121, 121, 122, 122, 123, 123, 125, 125, 126, 126, 137, 137, 138, 138, 142, 142, 150, 150, 152, 152, 159, 159, 160, 160, 161, 161, 166, 166, 169, 169, 179, 179, 187, 187, 198, 198, 216, 216, 218, 218, 229, 229, 239, 239, 245, 245, 248, 248, 275, 275, 294, 294, 300, 300, 310, 310, 323, 323, 361, 361, 364, 364, 371, 371, 371, 371, 375, 375, 379, 379, 383, 383, 411, 411, 430, 430, 431, 431, 446, 446, 457, 457, 460, 460, 471, 471, 484, 484, 484, 484, 539, 539, 626, 626, 679, 679, 682, 682, 684, 684, 686, 686, 708, 708, 710, 710, 740, 740, 771, 771, 788, 788, 805, 805, 819, 819, 826, 826], "X": [45, 45, 45, 45, 70, 70, 77, 77, 94, 94, 100, 100, 105, 105, 107, 107, 115, 115, 120, 120, 128, 128, 136, 136, 137, 137, 141, 141, 144, 144, 147, 147, 154, 154, 156, 156, 159, 159, 160, 160, 170, 170, 173, 173, 177, 177, 191, 191, 194, 194, 216, 216, 224, 224, 230, 230, 236, 236, 238, 238, 260, 260, 266, 266, 292, 292, 306, 306, 312, 312, 314, 314, 358, 358, 364, 364, 367, 367, 376, 376, 379, 379, 382, 382, 383, 383, 421, 421, 422, 422, 437, 437, 448, 448, 453, 453, 460, 460, 476, 476, 480, 480, 496, 496, 521, 521, 627, 627, 678, 678, 681, 681, 684, 684, 694, 694, 709, 709, 710, 710, 731, 731, 778, 778, 792, 792, 807, 807, 813, 813, 826, 826], "Z": [61, 61, 81, 81, 88, 88, 90, 90, 92, 92, 98, 98, 108, 108, 116, 116, 117, 117, 125, 125, 127, 127, 129, 129, 129, 129, 139, 139, 143, 143, 147, 147, 148, 148, 154, 154, 156, 156, 169, 169, 176, 176, 178, 178, 180, 180, 188, 188, 206, 206, 207, 207, 228, 228, 230, 230, 243, 243, 248, 248, 254, 254, 263, 263, 284, 284, 299, 299, 309, 309, 310, 310, 354, 354, 356, 356, 360, 360, 370, 370, 399, 399, 412, 412, 419, 419, 419, 419, 427, 427, 430, 430, 443, 443, 445, 445, 466, 466, 474, 474, 484, 484, 488, 488, 541, 541, 542, 542, 683, 683, 687, 687, 693, 693, 700, 700, 712, 712, 728, 728, 773, 773, 777, 777, 788, 788, 795, 795, 811, 811, 813, 813], "A": [67, 67, 76, 76, 80, 80, 88, 88, 97, 97, 104, 104, 110, 110, 110, 110, 113, 113, 124, 124, 135, 135, 136, 136, 136, 136, 139, 139, 140, 140, 144, 144, 150, 150, 154, 154, 155, 155, 170, 170, 172, 172, 173, 173, 184, 184, 194, 194, 198, 198, 211, 211, 230, 230, 234, 234, 237, 237, 241, 241, 252, 252, 277, 277, 285, 285, 287, 287, 301, 301, 320, 320, 356, 356, 357, 357, 358, 358, 364, 364, 404, 404, 410, 410, 412, 412, 420, 420, 421, 421, 437, 437, 444, 444, 461, 461, 469, 469, 472, 472, 473, 473, 482, 482, 536, 536, 552, 552, 687, 687, 691, 691, 694, 694, 698, 698, 711, 711, 719, 719, 768, 768, 783, 783, 788, 788, 794, 794, 808, 808, 814, 814], "R": [69, 69, 69, 69, 92, 92, 92, 92, 96, 96, 96, 96, 107, 107, 107, 107, 126, 126, 126, 126, 128, 128, 128, 128, 136, 136, 136, 136, 143, 143, 143, 143, 155, 155, 155, 155, 158, 158, 158, 158, 173, 173, 173, 173, 191, 191, 191, 191, 203, 203, 203, 203, 235, 235, 235, 235, 237, 237, 237, 237, 263, 263, 263, 263, 286, 286, 286, 286, 312, 312, 312, 312, 358, 358, 358, 358, 361, 361, 361, 361, 412, 412, 412, 412, 416, 416, 416, 416, 420, 420, 420, 420, 457, 457, 457, 457, 466, 466, 466, 466, 482, 482, 482, 482, 543, 543, 543, 543, 686, 686, 686, 686, 696, 696, 696, 696, 718, 718, 718, 718, 776, 776, 776, 776, 791, 791, 791, 791, 812, 812, 812, 812]}, "dispersion_cm-1": {"(ζ, 0, 0)": {"ζ = 0": [0, 0, 0, 59, 75, 81, 81, 86, 87, 88, 89, 106, 110, 110, 114, 116, 116, 119, 122, 123, 123, "…", 803, 803, 809, 815, 822, 828], "ζ = 1/4*": [23, 24, 38, 58, 64, 77, 79, 82, 88, 93, 95, 104, 108, 110, 111, "…", 808, 809, 814, 823, 828], "ζ = 1/2": [45, 45, 45, 45, 70, 70, 77, 77, 94, 94, 100, 100, 105, 105, 107, 107, 115, 115, 120, 120, 128, 128, 136, 136, 137, 137, 141, 141, 144, 144, "…", 778, 778, 792, 792, 807, 807, 813, 813, 826, 826]}, "(ζ, ζ, 0)": {"ζ = 0": [0, 0, 0, 59, 75, 81, 81, 86, 87, 88, 89, 106, 110, 110, 114, 116, 116, 119, 122, 123, 123, "…", 803, 803, 809, 815, 822, 828], "ζ = 1/4*": [22, 32, 59, 60, 62, 62, 81, 86, 86, 90, 100, 103, 103, 107, 110, "…", 806, 814, 817, 824, 827], "ζ = 1/2": [39, 39, 50, 50, 73, 73, 83, 83, 91, 91, 93, 93, 99, 99, 121, 121, 122, 122, 123, 123, 125, 125, 126, 126, 137, 137, 138, 138, 142, 142, "…", 771, 771, 788, 788, 805, 805, 819, 819, 826, 826]}, "(0, 0, ζ)": {"ζ = 0": [0, 0, 0, 59, 75, 81, 81, 86, 86, 88, 89, 106, 110, 110, 114, 116, 116, 119, 122, 123, 123, 134, "…", 801, 803, 803, 809, 824, 828], "ζ = 1/4*": [43, 43, 70, 76, 76, 79, 80, 87, 87, 90, 92, 101, 111, 111, 113, 118, 118, 118, 123, 125, 125, 132, "…", 799, 799, 803, 809, 820, 821], "ζ = 1/2": [61, 61, 81, 81, 88, 88, 90, 90, 92, 92, 98, 98, 108, 108, 116, 116, 117, 117, 125, 125, 127, 127, 129, 129, 129, 129, 139, 139, 143, 143, 147, 147, "…", 777, 777, 788, 788, 795, 795, 811, 811, 813, 813]}}, "density_of_states": {"bin_width_cm-1": 50, "percent_of_modes": [1, 8, 16, 13, 8, 5, 4, 8, 8, 9, 1, 1, 1, 6, 4, 4, 4]}, "mean_frequency_cm-1": 348, "mean_frequency_by_element_cm-1": {"Tb": 136, "Se": 266, "O": 432}, "debye_temperature_of_the_mean_frequency_K": 667, "widest_gap_cm-1": 40, "branch_groups": [{"branches": 72, "range_cm-1": [0, 323], "kinetic_energy_percent": {"O": 42, "Tb": 33, "Se": 25}}, {"branches": 36, "range_cm-1": [349, 634], "kinetic_energy_percent": {"O": 92}}, {"branches": 24, "range_cm-1": [674, 828], "kinetic_energy_percent": {"O": 85, "Se": 15}}], "zero_point_energy_meV_per_atom": 64.7, "vibrational_free_energy_meV_per_atom": {"50 K": 64, "100 K": 63, "200 K": 52, "298 K": 34, "600 K": -59, "1000 K": -237}, "vibrational_entropy_J_per_K_mol_atoms": {"50 K": 1.6, "100 K": 5.9, "200 K": 14.4, "298 K": 21.4, "600 K": 36.4, "1000 K": 48.6}, "isochoric_heat_capacity_J_per_K_mol_atoms": {"50 K": 3.7, "100 K": 9.0, "200 K": 15.7, "298 K": 19.2, "600 K": 23.1, "1000 K": 24.2}, "isochoric_specific_heat_at_298_K_J_per_g_K": 0.36, "mean_on_site_force_constant_N_per_m": {"Tb": 216, "Se": 549, "O": 218}, "rms_displacement_along_one_axis_at_298_K_Å": {"Tb": 0.07, "Se": 0.072, "O": 0.09}, "rms_displacement_along_one_axis_at_0_K_Å": {"Tb": 0.031, "Se": 0.036, "O": 0.058}, "rms_displacement_by_axis_at_298_K_Å": {"Tb": {"c": 0.067, "perpendicular to c": 0.071}, "Se": {"c": 0.074, "perpendicular to c": 0.071}, "O": {"c": 0.087, "perpendicular to c": 0.091}}}, "ground_state": {"method": "r²SCAN", "program": "our DFT code", "energy_above_hull_meV_per_atom": 0, "magnetic_order_without_4f_moments": "none"}, "notes_on_the_results": {"notes": ["The optical frequencies at Γ are without the shift of the longitudinal modes, which takes none above the highest.", "The zone's boundary is listed only where a wave doubles the cell. The softest mode there has 61% of its kinetic energy on Tb, 23% on Se and 16% on O, and moves the atoms mostly perpendicular to c. O moves furthest."]}, "run_times": {"this_property": ["Our DFT code, r²SCAN single point (44 atoms, 32 k-points): 48 s on 4 vCPUs (AMD EPYC).", "Our DFT code, r²SCAN single point, 83 runs: from 29 s (44 atoms, 32 k-points) to 90 s (88 atoms, 16 k-points) on 16 vCPUs, summing to 87 min.", "Our DFT code, r²SCAN DFPT permittivity and Born charges with their ground state (44 atoms, 24 k-points): 4.9 min on 16 vCPUs (AMD EPYC).", "phonopy, phonon spectrum and thermal properties from given force constants (44 atoms): 8 s on 4 vCPUs (AMD EPYC).", "phonopy, phonon density of states from given force constants (44 atoms): 4 s on 4 vCPUs (AMD EPYC).", "phonopy, phonon dispersion from given force constants (44 atoms): 3 s on 4 vCPUs (AMD EPYC).", "Together these used 25 vCPU-hours."]}}